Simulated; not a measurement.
{"formula": "Rh6BSb2", "space_group": "C2/m", "property": "orbital make-up of the electronic states", "method": {"name": "r²SCAN, with Löwdin's projections of the states", "program": "our DFT code", "known_error": "In our tests on 61 crystals, our DFT code and VASP agreed within 0.05 eV on a centre and 1 point on a share nine times in ten, but another choice of orbitals often changes a share by 10 to 60% of itself, and typically moves a centre by 0.1 eV, or by 0.3 for an early metal's d and 0.7 for a metal's p."}, "notes": ["Our DFT code projects the states on free atoms' orbitals, made orthogonal by Löwdin's method, and our own script averages over energy, so counts and shares are approximate.", "A shell's centre is the mean energy of the middle 80% of its filled states, over all its element's atoms, and its marks are the means around their 10% and 90% points. Its count includes its share of the bonds, so a formally empty shell has one too.", "Energies are from the Fermi level, and states are counted down to −12 eV, or −17 for B 2p, Sb 5s and Sb 5p. A shell may have gaps between its marks, so its centre is a mean and needn't be a level. Weight in a distant band can pull a mark far out, and the centre too.", "Densities of states are of both spins, and are converged to about 5%, except beside narrow peaks and in dips. Those at the Fermi level are averaged over about 0.1 eV, so beside a steep edge they take in its tail.", "The rest of the states lies in shells that aren't named, such as most elements' outer s, or in no orbital, as between the atoms. Most metals' empty p shells aren't projected on, so their neighbours' counts and shares take in part of that weight.", "These states are calculated without spin–orbit coupling, which would split Sb 5p."], "structure": {"cell": {"a": 9.858, "b": 5.684, "c": 5.687, "beta": 125.01}, "sites": [["Rh", "4i", 0.2541, 0, 0.1997], ["Rh", "8j", 0.0255, 0.2551, 0.2806], ["B", "2a", 0, 0, 0], ["Sb", "4i", 0.2492, 0, 0.7401]], "relaxed_in": "r²SCAN", "starting_structure": "a calculated one from the Alexandria database"}, "values": {"filled_shells": {"Rh 4d": {"electrons_per_atom": 8.4, "centre_eV": -2.85, "lower_mark_eV": -5.6, "upper_mark_eV": -0.9}, "B 2p": {"electrons_per_atom": 2.3, "centre_eV": -5.31, "lower_mark_eV": -6.8, "upper_mark_eV": -2.3}, "Sb 5s": {"electrons_per_atom": 1.5, "centre_eV": -10.75, "lower_mark_eV": -11.8, "upper_mark_eV": -4.5}, "Sb 5p": {"electrons_per_atom": 3.0, "centre_eV": -5.15, "lower_mark_eV": -6.7, "upper_mark_eV": -2.6}}, "states_at_the_fermi_level_per_eV_per_atom": 0.7, "mean_states_per_eV_per_atom_in_ranges_from_the_fermi_level": {"−1.5 to 0 eV": 0.96, "−0.3 to 0 eV": 0.68, "0 to 0.3 eV": 0.45, "0 to 1.5 eV": 0.54}, "shares_at_the_fermi_level_percent": {"Rh 4d": 94, "Sb 5p": 2, "Sb 5s": 1, "the rest": 2}, "states_at_the_fermi_level_per_eV_per_atom_of_its_element": {"Rh 4d": 0.99, "B 2p": 0.011, "Sb 5s": 0.046, "Sb 5p": 0.063}}, "ground_state": {"method": "r²SCAN", "program": "our DFT code", "energy_above_hull_meV_per_atom": 0, "magnetic_order": "none"}, "notes_on_the_results": {"notes": ["Within 1.5 eV of the Fermi level the density of states, per eV and atom and averaged over about 0.1 eV, is highest (1.76) at the lower end of that range. Within 1.5 eV of the Fermi level it is lowest (0.29) at +0.35 eV."]}, "run_times": {"this_property": ["Our DFT code, r²SCAN single point with density of states (9 atoms, 648 k-points, 3,584-point k-mesh for the density of states): 49 s on 16 vCPUs (AMD EPYC)."]}}